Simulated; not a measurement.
{"formula": "AuSb", "space_group": "Fm-3m", "property": "orbital make-up of the electronic states", "method": {"name": "r²SCAN, with Löwdin's projections of the states", "program": "our DFT code", "known_error": "In our tests on 61 crystals, our DFT code and VASP agreed within 0.05 eV on a centre and 1 point on a share nine times in ten, but another choice of orbitals often changes a share by 10 to 60% of itself, and typically moves a centre by 0.1 eV, or by 0.3 for an early metal's d and 0.7 for a metal's p."}, "notes": ["Our DFT code projects the states on free atoms' orbitals, made orthogonal by Löwdin's method, and our own script averages over energy, so counts and shares are approximate.", "A shell's centre is the mean energy of the middle 80% of its filled states, over all its element's atoms, and its marks are the means around their 10% and 90% points. Its count includes its share of the bonds, so a formally empty shell has one too.", "Energies are from the Fermi level, and states are counted down to −12 eV, or −17 for Sb 5s and Sb 5p. A shell may have gaps between its marks, so its centre is a mean and needn't be a level. Weight in a distant band can pull a mark far out, and the centre too.", "Densities of states are of both spins, and are converged to about 5%, except beside narrow peaks and in dips. Those at the Fermi level are averaged over about 0.1 eV, so beside a steep edge they take in its tail.", "The rest of the states lies in shells that aren't named, such as most elements' outer s, or in no orbital, as between the atoms. Most metals' empty p shells aren't projected on, so their neighbours' counts and shares take in part of that weight.", "These states are calculated without spin–orbit coupling, which would split Au 5d and Sb 5p."], "structure": {"cell": {"a": 5.7}, "sites": [["Au", "4a", 0, 0, 0], ["Sb", "4b", 0.5, 0.5, 0.5]], "relaxed_in": "r²SCAN", "starting_structure": "a calculated one, made by putting other elements into a structure from the Materials Project or the Crystallography Open Database and relaxing it with the learned potential PET-OMat"}, "values": {"filled_shells": {"Au 5d": {"electrons_per_atom": 9.6, "centre_eV": -4.88, "lower_mark_eV": -5.9, "upper_mark_eV": -3.5}, "Sb 5s": {"electrons_per_atom": 1.9, "centre_eV": -9.31, "lower_mark_eV": -11.1, "upper_mark_eV": -2.7}, "Sb 5p": {"electrons_per_atom": 3.4, "centre_eV": -3.48, "lower_mark_eV": -6.4, "upper_mark_eV": -0.5}}, "states_at_the_fermi_level_per_eV_per_atom": 0.47, "mean_states_per_eV_per_atom_in_ranges_from_the_fermi_level": {"−1.5 to 0 eV": 0.47, "−0.3 to 0 eV": 0.47, "0 to 0.3 eV": 0.47, "0 to 1.5 eV": 0.45}, "shares_at_the_fermi_level_percent": {"Sb 5p": 71, "Au 5d": 14, "Sb 5s": 4, "the rest": 12}, "states_at_the_fermi_level_per_eV_per_atom_of_its_element": {"Au 5d": 0.13, "Sb 5s": 0.034, "Sb 5p": 0.66}}, "ground_state": {"method": "r²SCAN", "program": "our DFT code", "energy_above_hull_meV_per_atom": 27, "magnetic_order": "none"}, "notes_on_the_results": {"notes": ["Within 1.5 eV of the Fermi level the density of states, per eV and atom and averaged over about 0.1 eV, is highest (0.49) at +0.70 eV. Within 1.5 eV of the Fermi level it is lowest (0.40) at the upper end of that range."]}, "run_times": {"this_property": ["Our DFT code, r²SCAN single point with density of states (2 atoms, 11×11×11 k-mesh, 20×20×20 k-mesh for the density of states): 9 s on 4 vCPUs (Intel Xeon)."]}}